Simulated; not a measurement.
{"formula": "Sc2Ti2Sn2O", "space_group": "I4/mmm", "property": "altermagnetism and spin splitting", "method": {"name": "r²SCAN", "program": "dft", "known_error": "Its classing of a given order agreed with a second analysis for all 137 antiferromagnets in our tests, so it is as sure as the calculated order and structure."}, "notes": ["These values belong to the calculated collinear order, which may well not be the real one, and another order would have others.", "In the calculated order, spins are opposed in half of the Ti–Ti pairs at 2.97 Å and in half at 4.20 Å. The real crystal's pattern can be another.", "The values leave out spin–orbit coupling.", "The remaining notes are on the crystal's structure and ground state.", "r²SCAN can give a metal moments that are too large, or that the real one lacks, and can choose the wrong order."], "caution": "The crystal's structure or ground state is in some doubt; see the notes after the results.", "structure": {"cell": {"a": 4.196, "c": 14.811}, "sites": [["Sc", "4e", 0, 0, 0.1562], ["Ti", "4c", 0, 0.5, 0], ["Sn", "4e", 0, 0, 0.3586], ["O", "2a", 0, 0, 0]], "relaxed_in": "r²SCAN", "starting_structure": "a calculated one from the Alexandria database"}, "values": {"is_altermagnet": false, "largest_spin_moment_within_a_sphere_μB": 0.71}, "ground_state": {"method": "r²SCAN", "program": "dft", "energy_above_hull_meV_per_atom": 83, "magnetic_order": "antiferromagnetic"}, "notes_on_the_results": {"notes": ["It isn't an altermagnet, since a translation takes one spin's atoms to the other's, which makes the two spins' bands the same at every k-point. None of the orders that were searched is one.", "The remaining notes are on the crystal's structure and ground state.", "In its magnetic order, a distortion strains the crystal by up to 0.5% and shifts atoms by up to 0.07 Å, which is averaged out in the structure that is given."]}}